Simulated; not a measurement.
{"formula": "VAs2", "space_group": "C2/m", "property": "Seebeck coefficient against doping and temperature", "of": {"carriers": "electrons"}, "method": {"name": "Boltzmann equation at a constant relaxation time, on r²SCAN's bands with spin–orbit coupling", "program": "The DFT code and BoltzTraP2 26.3.1", "known_error": "In our tests on six undoped semimetals at 300 K, it had the wrong sign in four, and missed the measured coefficients by 9 to 177 μV/K. In later tests with the DFT code on ScAs and WSi₂, whose bands overlap by over 1 eV, it had the right signs, and missed their small coefficients by up to 7 μV/K. Our only test on a doped crystal whose bands overlap by over 0.1 eV in r²SCAN was Cu₃SbSe₄, which is really a semiconductor, and there it missed measured coefficients by up to 340 μV/K."}, "notes": ["BoltzTraP2 interpolated the bands from 641 k-points that symmetry leaves distinct, and misses further points near the edges by about 4 meV.", "Each mass is that of one parabolic band with as many electrons and the same conductivity or Seebeck coefficient. Those are of the electrons alone, and count the undoped crystal's own among them.", "The values without an axis are for grains of all orientations side by side. In so low a symmetry the axes are the conductivity's principal ones, which are found anew at each doping and temperature.", "While one sign of carrier conducts, the coefficient depends on how the relaxation time changes with energy, and not on its length. The second set of values has scattering in proportion to the density of states, which in doped crystals missed measurements by more, nearly always falling short, and sometimes had the wrong sign. Among undoped semimetals it had the measured sign in CoSi, NbP, NbAs, TaAs and ScAs, but on r²SCAN's bands not in Fe₂VAl.", "Doping only moves the Fermi level in the static crystal's bands, which is crude at 10²¹ per cm³. Phonon drag and polarons are left out, and whether the crystal can be so doped or so heated isn't calculated."], "caution": "Some of these results are doubtful; see the notes after them.", "values": {"net_doping_per_cm3": [1e+18, 1e+19, 1e+20, 1e+21], "seebeck_coefficient_microvolt_per_K": {"300 K": [-22, -23, -28, -34], "600 K": [-27, -27, -34, -50], "900 K": [-15, -16, -21, -48]}, "seebeck_coefficient_with_scattering_by_density_of_states_microvolt_per_K": {"300 K": [-36, -36, -37, -6], "600 K": [-32, -32, -33, -14], "900 K": [-20, -20, -21, -12]}, "seebeck_coefficient_by_axis_microvolt_per_K": {"best conducting": {"300 K": [-48, -48, -49, -35], "600 K": [-68, -68, -70, -55], "900 K": [-60, -60, -63, -60]}, "second": {"300 K": [-9, -9, -15, -29], "600 K": [-5, -5, -12, -43], "900 K": [8, 8, 2, -37]}, "third": {"300 K": [22, 21, 11, -34], "600 K": [35, 34, 25, -45], "900 K": [46, 45, 38, -26]}}, "conductivity_over_relaxation_time_1e18_per_ohm_m_s": {"300 K": [28, 28, 29, 53], "600 K": [34, 34, 35, 51], "900 K": [41, 41, 42, 51]}, "conductivity_over_relaxation_time_by_axis_1e18_per_ohm_m_s": {"best conducting": {"300 K": [42, 42, 45, 96], "600 K": [50, 50, 53, 89], "900 K": [58, 59, 60, 83]}, "second": {"300 K": [24, 24, 24, 39], "600 K": [29, 29, 29, 38], "900 K": [35, 35, 35, 39]}, "third": {"300 K": [17, 17, 17, 25], "600 K": [23, 23, 22, 26], "900 K": [30, 30, 29, 30]}}, "undoped_seebeck_coefficient_microvolt_per_K": {"300 K": -22, "600 K": -27, "900 K": -15}, "undoped_seebeck_coefficient_with_scattering_by_density_of_states_microvolt_per_K": {"300 K": -36, "600 K": -32, "900 K": -20}, "undoped_seebeck_coefficient_by_axis_microvolt_per_K": {"best conducting": {"300 K": -48, "600 K": -68, "900 K": -60}, "second": {"300 K": -9, "600 K": -5, "900 K": 8}, "third": {"300 K": 22, "600 K": 35, "900 K": 46}}, "undoped_conductivity_over_relaxation_time_1e18_per_ohm_m_s": {"300 K": 28, "600 K": 34, "900 K": 41}, "undoped_conductivity_over_relaxation_time_by_axis_1e18_per_ohm_m_s": {"best conducting": {"300 K": 42, "600 K": 50, "900 K": 58}, "second": {"300 K": 24, "600 K": 29, "900 K": 35}, "third": {"300 K": 17, "600 K": 23, "900 K": 30}}, "undoped_carriers_of_each_sign_per_cm3": {"300 K": 2.4e+20, "600 K": 3.6e+20, "900 K": 5.4e+20}, "fermi_level_above_the_conduction_band_bottom_eV": {"300 K": [0.14, 0.14, 0.15, 0.27], "600 K": [0.14, 0.14, 0.15, 0.26], "900 K": [0.14, 0.14, 0.15, 0.24]}, "conductivity_mass_in_electron_masses": {"300 K": [0.34, 0.34, 0.36, 0.53], "600 K": [0.44, 0.44, 0.45, 0.61], "900 K": [0.58, 0.58, 0.6, 0.75]}, "seebeck_mass_in_electron_masses": {"300 K": [1.1, 1.1, 1.1, 1.2], "600 K": [1.2, 1.2, 1.2, 1.2], "900 K": [1.2, 1.2, 1.2, 1.2]}, "highest_power_factor_over_relaxation_time_1e10_W_per_m_K2_s": {"300 K": 6.8, "600 K": 13, "900 K": 12}, "doping_at_that_power_factor_per_cm3": {"300 K": 7e+20, "600 K": 9e+20, "900 K": 1e+21}, "seebeck_coefficient_at_that_power_factor_microvolt_per_K": {"300 K": -39, "600 K": -51, "900 K": -48}, "overlap_of_these_bands_eV": 0.23}, "structure": {"cell": {"a": 9.031, "b": 3.284, "c": 7.473, "beta": 119.94}, "sites": [["V", "4i", 0.1546, 0, 0.1946], ["As", "4i", 0.1475, 0, 0.5345], ["As", "4i", 0.4038, 0, 0.1039]], "relaxed_in": "r²SCAN", "starting_structure": "a calculated one from the Materials Project"}, "ground_state": {"method": "r²SCAN", "program": "dft", "energy_above_hull_meV_per_atom": 7, "magnetic_order": "none"}, "notes_on_the_results": {"notes": ["The undoped crystal's own electrons and holes change the coefficient by 10 μV/K or more up to 10²⁰ per cm³ at 300 K, up to 10²¹ at 600 K and up to 10²¹ at 900 K, and the second set's often at heavier doping and lower temperature too. Those values hang on the overlap, and on giving electrons and holes the same relaxation time. r²SCAN can close a real gap. HSE06 gives these bands no gap.", "The bands have an overlap of 0.23 eV, against an overlap of 0.25 eV without spin–orbit coupling. A narrow gap or an overlap can change much with the method, and these results with it.", "Within 0.3 eV of their bottom, the conduction bands have minima at a point near k = (0, 0.05, 0.5) (2 valleys), at a point near k = (0.99, 0.13, −0.49) (2 valleys, 0.03 eV higher) and at a point near k = (1, 0.12, 0) (2 valleys, 0.10 eV higher). Here k is in the reciprocal axes of the conventional cell. Valleys with a barrier of under 15 meV between them count as one.", "If the real crystal has a gap, even HSE06 may leave it too narrow or closed, since the structure was relaxed without one, which can move the bonds that set it.", "The undoped values hang on the overlap, and the coefficient above all on the assumption that electrons and holes have the same relaxation time.", "The highest power factor is sought among the dopings of 10¹⁷ to 10²¹ per cm³ that give the coefficient the carriers' own sign, and leave the Fermi level within 0.5 eV of the overlap. At 900 K it is still rising at one of those limits. At 300, 600 and 900 K its coefficient is under 100 μV/K in size, so the carriers' own conduction of heat would leave a poor thermoelectric."]}, "run_times": {"this_property": ["r²SCAN+SOC single point with band energies, 3 runs (6 atoms, 540 k-points): from 20 s (bands at 111 k-points) to 34 s (bands at 297 k-points) on 16 vCPUs (AMD EPYC), summing to 80 s.", "BoltzTraP2, band interpolation and Boltzmann transport (6 atoms, 8 bands, 641 irreducible k-points): 13 s on 4 vCPUs (Intel Xeon).", "BoltzTraP2, band interpolation and search for valleys (6 atoms, 8 bands, 641 irreducible k-points): 9 s on 4 vCPUs (Intel Xeon).", "Together these used 23 vCPU-minutes."]}}